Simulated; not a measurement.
{"step": "SiF3N(CH3)2* → SiF2N(CH3)2* + F*", "face": "tetragonal MoSi₂(112)", "about": "Part of a network of reactions for the thermal atomic layer deposition of MoSi2 on itself. The slab was cut from the crystal at rev-vdW-DF2's lattice (a = 3.215, c = 7.867 Å), and is 8.3 Å thick, with its lowest 57% of atoms held and Si outermost. In rev-vdW-DF2 it had the lowest surface energy of 19 endings of 9 low-index faces that aren't polar, each in its smallest cell, at chemical potentials midway between those of the film's equilibria with its two neighbouring solids. In rev-vdW-DF2's tests of this slab with Cl, CO and an adatom, a finer k-mesh than the energies' moved an energy of adsorption by up to 0.02 eV (1.8%), a wider cell (where the site was the same) by 0.03 eV (2.3%), and more held layers by 0.09 eV (7.4%), where the percentages are of those energies' mean size. Its outer atoms shift off their symmetric places, in patterns that lie within 0.02 eV a cell of one another. The film is taken to be this form of the crystal, though it may grow in another, or be amorphous.", "method": "Plane-wave PAW DFT in our DFT code. rev-vdW-DF2 made the structures and vibrations, from starts that learned potentials proposed, and r²SCAN+rVV10, optB88-vdW and RPBE are single points on those structures. optB88-vdW is close kin to rev-vdW-DF2, so their agreement shows little, and RPBE has no dispersion, so it binds large fragments too weakly. A star marks what is adsorbed. Each fragment is alone in its cell on a clean face, where a film that grows is crowded and rough. Energies are electronic, with no zero-point energy unless they say so. The slab is Mo24Si60, with its lowest 48 atoms held, in a cell of 1.24 nm² by 25 Å, with a dipole correction. Its k-mesh is 2×2 shifted for structures and 3×3 for energies, which are extrapolated from a Gaussian smearing of 0.2 eV. Each energy had a search for lower electronic states. rev-vdW-DF2's also tested for a magnet, and the other methods have spin only where it found one. Wavenumbers are with the slab held still, so by the reduced mass the stretch of a bond to one of its atoms is too low, by up to about half where that atom is much the lighter. Reactants and products are each at their lowest found, and apart, from runs that aren't among those timed here. For a metal complex that any cycle doses, a whole silane, H2, O2, O3 and N2O, that is only among the forms in which it lands from the gas. Free molecules and solids were relaxed in rev-vdW-DF2 too, in cells and meshes of their own, and each method has one cutoff for them and the slab. Atoms count as bonded within 1.22 times the sum of their covalent radii plus 0.1 Å, and hollows of different stacking aren't told apart.", "search": "The learned potential PET-MAD began 18 scans and 40 guesses with the bonds half made, and refined the lowest, which it also tried at 24 other places. Another learned potential climbed from 32 copies of the lowest tops. DFT tried 4 of the lowest paths, and a lower one may exist. Moves between sites and conformers are taken to be faster than the step. One calculator jumped between all these structures, which is the likely cause of any warning on its trajectory's energy.", "known_errors": ["Against 15 barriers of small molecules on Ru, Rh, Ir and NiAl, derived from measurements (three are those of functionals that match molecular beams, one of them RPBE), the mean absolute error was 0.41 eV (46% of the mean size) in rev-vdW-DF2, 0.50 (55%) in r²SCAN+rVV10, 0.35 (39%) in optB88-vdW and 0.16 (18%) in RPBE. On average rev-vdW-DF2 put the 7 from the gas 0.56 eV (77%) too low, the 5 splittings on the surface 0.29 eV (31%) too low and the 3 recombinations 0.28 eV (22%) too high. In rev-vdW-DF2, 29 differences between them of over 0.2 eV (0.87 on average) were 58% off, and 86% had the right sign. So rev-vdW-DF2 missed our pass mark (0.2 eV and 25%, with differences under 50% off and 85% right in sign). RPBE met it. Trends between faces are barely tested. No measured case had a halogen, a precursor or a large ligand, or was on Mo or a silicide.", "A random 162 steps were searched again on PET-MAD alone, about three times as hard and from another seed. In rev-vdW-DF2 its top was over 0.1 eV lower (about 14% of a typical barrier) in 24, and that much higher in 11. Only 10 of the lower ones were converged saddles that lead to the products, and those were at most 0.5 eV lower.", "As a test of the program alone, VASP made r²SCAN+rVV10 single points on the same structures for 1099 steps of smaller fragments without spin. Its barriers differed from our DFT code's by a mean 0.004 eV (0.6% of their mean size), and by at most 0.03."], "outcome": "The top is a saddle that was converged on DFT's forces, with a negative curvature along its mode. DFT relaxations from its two sides gave the structures before and after it. Those could stop at 0.05 eV/Å, so either may be a shelf and no true minimum.", "top_above_the_reactants_eV": {"rev-vdW-DF2": 0.51, "r²SCAN+rVV10": 0.7, "optB88-vdW": 0.5, "RPBE": 0.73, "range": "0.23 eV, 38% of their mean size (0.20 eV without RPBE)"}, "top_above_the_free_molecule_eV": {"rev-vdW-DF2": -0.32, "r²SCAN+rVV10": -0.27, "optB88-vdW": -0.39, "RPBE": 0.93, "range": "1.32 eV, 276% of their mean size (0.12 eV without RPBE)", "signs": "differ, but only by RPBE's"}, "reaction_energy_eV": {"rev-vdW-DF2": -1.07, "r²SCAN+rVV10": -1.13, "optB88-vdW": -1.0, "RPBE": -0.95, "range": "0.18 eV, 17% of their mean size (0.13 eV without RPBE)", "signs": "agree"}, "rates": {"about": "By transition-state theory, at kT/h over the highest in free energy of the top and the two sides, with no tunnelling, diffusion or count of equivalent paths. Where two fragments meet, a constant is per site, and is to be multiplied by both coverages. The adsorbate's atoms vibrate harmonically on a rigid slab, with imaginary modes and those under 50 cm⁻¹ raised to that, which understates the entropy of what is loosely bound.", "°C": [200, 300, 400], "forward": {"rev-vdW-DF2_zero_point_change_to_the_top_eV": -0.03, "rev-vdW-DF2_prefactor_over_the_top_at_300_°C_per_s": "2.2e+11", "log10_rate_constant_per_s": {"rev-vdW-DF2": [6.2, 7.1, 7.7], "r²SCAN+rVV10": [4.2, 5.4, 6.3], "optB88-vdW": [6.3, 7.2, 7.8], "RPBE": [3.9, 5.2, 6.1], "range": [2.4, 2.0, 1.7], "range_without_RPBE": [2.1, 1.8, 1.5]}}, "backward": {"rev-vdW-DF2_zero_point_change_to_the_top_eV": 0.0, "rev-vdW-DF2_prefactor_over_the_top_at_300_°C_per_s": "1.1e+12", "log10_rate_constant_per_s": {"rev-vdW-DF2": [-4.7, -1.8, 0.3], "r²SCAN+rVV10": [-7.4, -4.0, -1.6], "optB88-vdW": [-3.9, -1.1, 0.8], "RPBE": [-5.9, -2.7, -0.5], "range": [3.5, 2.9, 2.4], "range_without_RPBE": [3.5, 2.9, 2.4]}}, "from_the_gas": {"about": "Of an ideal gas that is trapped at every collision, and then either leaves or takes this step, on 15 sites a nm².", "collisions_per_site_and_s_at_10_Pa": [7100.0, 6500.0, 6000.0], "log10_chance_per_collision": {"rev-vdW-DF2": [-3.5, -3.9, -4.2], "r²SCAN+rVV10": [-3.9, -4.3, -4.5], "optB88-vdW": [-2.7, -3.2, -3.6], "RPBE": [-16.8, -14.9, -13.5], "range": [14.1, 11.7, 9.9], "range_without_RPBE": [1.2, 1.1, 0.9]}}}, "in_rev-vdW-DF2": {"apart": {"SiF3N(CH3)2*": "N to 1 Si", "SiF2N(CH3)2*": "N to 1 Si; Si to 1 Mo and 1 Si", "F*": "F to 1 Si"}, "along_the_path": {"before": {"eV_against_the_top_on_the_structures_mesh": -0.16, "parting_Si10–F13_Å": 1.68, "bonded": "N to 1 Si; Si to 1 Si"}, "top": {"eV_against_the_top_on_the_structures_mesh": 0.0, "parting_Si10–F13_Å": 1.88, "bonded": "N to 1 Si; Si to 1 Si; F to 1 Si"}, "after": {"eV_against_the_top_on_the_structures_mesh": -0.32, "parting_Si10–F13_Å": 2.84, "bonded": "N to 1 Si; Si to 1 Si; F to 1 Si"}}, "at_the_top": {"bonds_to_the_slab_Å": {"N5–Si(s)": [1.95], "Si10–Si(s)": [2.41], "F13–Si(s)": [2.09]}, "own_bonds_Å": {"C1–N5": 1.5, "N5–C6": 1.5, "N5–Si10": 1.97, "Si10–F11": 1.62, "Si10–F12": 1.66, "Si10–F13": 1.88}, "bader_charge_e": -0.9, "bader_charges_e": {"C1": 0.28, "N5": -1.46, "C6": 0.27, "Si10": 2.39, "F11": -0.84, "F12": -0.86, "F13": -0.87}, "work_function_eV": {"clean": 4.58, "with_it": 4.63}, "largest_move_of_a_slab_atom_Å": 0.7, "wavenumbers_cm-1": "93i 78 97 103 143 154 193 214 223 242 270 290 322 339 349 395 404 500 521 706 824 855 981 1079 1096 1150 1195 1387 1416 1424 1429 1444 1451 2943 2948 3018 3020 3068 3082", "structure_Å": "C1 0.00 0.00 2.65; H2 -0.82 0.73 2.59; H3 0.23 -0.21 3.70; H4 -0.31 -0.93 2.16; N5 1.21 0.58 1.97; C6 1.48 1.90 2.64; H7 0.58 2.52 2.58; H8 1.75 1.73 3.69; H9 2.30 2.41 2.13; Si10 2.75 -0.64 2.07; F11 3.36 -0.37 3.55; F12 1.79 -1.91 2.52; F13 3.78 0.82 1.51; Si(s) 0.84 0.86 0.08; Si(s) 3.69 -1.86 0.22; Si(s) 4.52 1.58 -0.30"}}, "notes": ["SiF3N(CH3)2* is taken as it lands from the gas, with no full bond from its Si to the slab. A form with one may be much lower, and may be the one in which it lands on another face.", "In RPBE the reactant lies above the free molecule at this structure, so that method's rates here mean little."], "run_times": ["a search for a fragment's poses with the learned potential PET-MAD (97 atoms): 753 s on 16 vCPUs (AMD EPYC).", "a search for a step's saddles with the learned potential PET-MAD (97 atoms): 2,387 s on 16 vCPUs (AMD EPYC).", "rev-vdW-DF2 search for a saddle and its ends in our DFT code, with the learned potential PET-MAD choosing the steps, 2 runs (97 atoms): 418 to 1,033 s each on 16 vCPUs (AMD EPYC).", "rev-vdW-DF2 relaxation of a slab in our DFT code (84 atoms): 23 s on 16 vCPUs (AMD EPYC).", "rev-vdW-DF2 single point on a slab in our DFT code, with a search for lower electronic states, 3 runs (84 to 97 atoms): 16 to 313 s each on 16 vCPUs (AMD EPYC).", "r²SCAN+rVV10 single point on a slab in our DFT code, with a search for lower electronic states, 2 runs (84 to 97 atoms): 92 to 172 s each on 16 vCPUs (AMD EPYC).", "optB88-vdW single point on a slab in our DFT code, with a search for lower electronic states, 2 runs (84 to 97 atoms): 29 to 63 s each on 16 vCPUs (AMD EPYC).", "RPBE single point on a slab in our DFT code, with a search for lower electronic states, 2 runs (84 to 97 atoms): 41 to 52 s each on 16 vCPUs (AMD EPYC).", "searches for saddles and their ends with a learned potential, and not DFT (97 atoms): 28 s on one shared H100.", "rev-vdW-DF2 force constants of an adsorbate by finite differences in our DFT code, 3 runs (97 atoms): 325 to 498 s each on 16 vCPUs (AMD EPYC)."]}